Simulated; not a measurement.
{"what": "The least recoil energy that knocks HfCl off a surface, as in sputtering and in the ion step of plasma atomic layer etching", "surface": "a rearranged form of bare monoclinic HfO₂(001), then modified (added HCl: 6 in the cell, or 5.7 per nm²)", "kick": "It's given to the group HfCl, led by its Hf, along the outward normal. All its atoms get the same velocity, whereas a real collision usually hits one. Of a recoil of the Hf alone, only 83% would be the motion of the group as a whole, so its threshold could be quite different.", "series": "Other records change the material, its ending, the modifier, its coverage, the kicked atoms or the angle.", "method": "Born–Oppenheimer molecular dynamics in plane-wave PAW DFT, with r²SCAN in VASP, a cutoff of 400 eV and no dipole correction. It has Γ alone, Gaussian smearing of 0.08 eV, whose free energy it follows, and the PAW files Cl, H, Hf_pv and O.", "search": "The kicked atoms are given one common velocity, and the rest start still, at 0 K. Velocity Verlet moves them on VASP's forces, with no thermostat and a time step that keeps each move under about 0.1 Å. As bonds stretch, the electrons are solved again from spin-polarised starts, and a lower state is taken. A trial near the threshold then goes back to about where that state became the lower. The energy that it still gains is added to the outward motion of the kicked atoms and their ligands. A trial ends once the leading atom has turned back, or has come clear, with whatever it carries, by 2.5 Å more than the covalent radii's sum and at least 4 Å, or by 0.8 Å less once it's over the whole slab and pulled by under 0.2 eV/Å. One that does neither in 1.6 ps or 700 steps, or that nears the slab's next image, counts as not leaving. One that is clear counts as leaving if it has energy to spare. That is its kinetic energy along the normal, less the binding that remains and the numerical drift of the total energy, of which a hot molecule, or one with atoms that weren't kicked, is charged only its rise's share. The binding comes from the slab and the fragment calculated apart, each neutral and as it stands. Kicks are tried until one that takes it off and one that doesn't lie within 6%. That assumes that a stronger kick never does less, which can fail where the atom runs into others or can take them with it. Where that seemed likely, a weaker kick was tried too.", "limits": "This is one site and one direction, and counts only the first flight. What leaves is taken to be neutral, and the electrons stay in their lowest state that was found. Their total spin is free to change, which a real flight may be too quick for, and would then cost more. There are no vibrations, which would spread the threshold, and no spin–orbit coupling, which would lower it for a heavy open-shell atom. It isn't the ion energy at which sputtering begins, since an ion passes on only part of its energy, and that has to be turned outwards.", "check_against_measurements": "Three thresholds in r²SCAN were checked against electron-beam damage. A threshold's largest part is the energy to free an atom, which was checked by 24 elements' cohesive energies, without zero-point or spin–orbit terms. In r²SCAN those are a mean of 0.36 eV (6%) off, and the differences between elements 0.51 eV (25%), of which 94% have the right sign. The three thresholds meet the marks that were set beforehand, and those differences miss theirs, of 20%. Neither check has a surface of this sort, so it's unchecked.", "slab": "Hf₃₂Cl₆H₆O₆₄, over 106 Å². The slab was cut from the bulk crystal, with 4 trilayers, of which the lowest is held. Its back is bare and relaxed. All that, and any count in its name, describes the surface as it was first made. A further search with nothing added, on learned potentials and then in DFT, found a rearranged form, which is the start here. Its energy against the first, in eV a cell, is -0.35 in r²SCAN+rVV10, -0.07 in RPBE and -0.15 in rev-vdW-DF2. Back bonds broken: 2 Hf–O. New ones: 2 Hf–O. A real surface needn't have this form. The modified layer is the lowest, in r²SCAN+rVV10 in our DFT code, of those that learned potentials proposed after 11,867 trial structures. A plasma leaves a layer that is less ordered, and often thicker. Its lattice is r²SCAN+rVV10's, from our DFT code. Its free atoms were relaxed in r²SCAN in VASP, to a largest force of 0.03 eV/Å.", "threshold_in_r²SCAN": {"eV": 15.0, "between_eV": [14.64, 15.44], "found": "as the middle of those two kicks, to within 2.7%", "the_Hf_leaves_just_above_it_as": "HfCl₂(OH)₂"}, "the_kicked_atoms": {"about": "In r²SCAN, before the kick. Bonds are judged by distance, up to 1.25 times the covalent radii's sum, but none is counted between a compound's cations, and only one for an H on a non-metal. Bader's charges scatter by about 0.1 e between like atoms.", "kicked_mass_Da": 213.9, "depth_of_the_Hf_under_the_highest_atom_Å": 2.21, "bonds_to_the_rest_Å": {"Hf–O": [2.01, 2.07, 2.11, 2.22, 2.23], "Hf–Cl": [2.58]}, "bonds_within_the_group_Å": {"Hf–Cl": [2.58]}, "in_the_way": "Going straight, a kicked Hf would pass 1.98 Å from Cl 104. They're 2.58 Å apart at rest, and their covalent radii sum to 2.77. That atom is carried off too.", "Bader_charges_e": {"the_kicked_Hf": 2.6, "the_whole_group": 1.89, "mean_of_the_atoms_that_hold_it": {"Cl": -0.67, "O": -1.32}}, "the_slab's_gap_on_these_k_points_eV": 4.1}, "frozen_removal_energy": {"about": "The energy to take the kicked atoms far away with every atom frozen, theirs and the slab's, as single points on the r²SCAN structure. The slab and the free atoms are each neutral, and each the lowest that a few starting spins led to. The other methods start from r²SCAN's electronic states, and only rVV10 has long-range dispersion. Nothing relaxes, so it's more than a desorption energy.", "eV": {"r²SCAN": 20.43, "r²SCAN+rVV10": 20.93, "PBEsol": 20.04, "RPBE": 17.54, "HSE06": 20.51}, "the_methods": "agree that it costs energy", "spread_eV": 3.39, "spread_%_of_r²SCAN's": 16.6, "moments_in_r²SCAN_μB": {"free HfCl": 1, "the slab that is left": 3.0}}, "trials_in_r²SCAN": [{"kick_eV": 13.75, "outcome": "the Hf turned back", "after_fs": 336, "steps_calculated": 231, "highest_rise_of_the_group's_centre_Å": 3.38, "drift_of_the_total_energy_%_of_the_kick": 4.6}, {"kick_eV": 14.64, "outcome": "the Hf turned back", "after_fs": 558, "steps_calculated": 397, "highest_rise_of_the_group's_centre_Å": 4.01, "drift_of_the_total_energy_%_of_the_kick": 7.5}, {"kick_eV": 15.44, "outcome": "HfCl₂(OH)₂ leaves", "after_fs": 392, "steps_calculated": 274, "highest_rise_of_the_group's_centre_Å": 5.26, "binding_that_remains_eV": 0.12, "spare_eV": 0.68, "drift_of_the_total_energy_%_of_the_kick": 4.8}, {"kick_eV": 17.34, "outcome": "HfCl₂(OH)₂ leaves", "after_fs": 277, "steps_calculated": 223, "highest_rise_of_the_group's_centre_Å": 6.17, "kinetic_energy_along_the_normal_eV": 5.02, "binding_that_remains_eV": 0.1, "spare_eV": 4.64, "drift_of_the_total_energy_%_of_the_kick": 5.3}, {"kick_eV": 28.9, "outcome": "HfCl₂(OH)₂ leaves", "after_fs": 148, "steps_calculated": 125, "highest_rise_of_the_group's_centre_Å": 5.61, "kinetic_energy_along_the_normal_eV": 16.34, "binding_that_remains_eV": 0.07, "spare_eV": 16.04, "drift_of_the_total_energy_%_of_the_kick": 1.6}], "the_slowest_flight_that_left": {"about": "In r²SCAN, after the kick of 15.44 eV. The rise, the kinetic energy and the pull are along the normal, for the centre of mass of the kicked atoms with any ligands that hung on them, less any that have broken away. Their moment is that within the PAW spheres, which hold only part of it.", "columns": ["fs", "rise_Å", "kinetic_energy_eV", "the_cell's_potential_energy_eV", "pull_back_eV_per_Å", "moment_μB"], "rows": [[14.8, 0.54, 13.31, 1.77, 5.93, 0.0], [29.8, 1.03, 10.61, 3.27, 4.82, 0.0], [46.3, 1.51, 8.49, 4.34, 4.17, 0.0], [65.8, 2.01, 6.29, 6.59, 4.76, 0.0], [89.49, 2.52, 4.01, 7.41, 3.49, 0.0], [117.97, 3.01, 2.59, 9.12, 4.11, 0.0], [162.95, 3.5, 0.84, 10.07, -1.52, 0.0], [220.01, 4.0, 1.04, 10.09, -1.74, 0.0], [279.72, 4.51, 0.72, 10.25, -0.32, 0.0], [339.57, 5.01, 0.59, 10.15, 3.32, 0.0]], "hardest_pull_eV_per_Å": 5.93, "at_a_rise_of_Å": 0.59, "as_HfCl₂(OH)₂_comes_clear": {"angle_from_the_normal_deg": 27, "kinetic_energy_of_its_sideways_motion_eV": 0.24, "kinetic_energy_of_its_rotation_and_vibration_eV": 1.64, "kinetic_energy_of_the_slab_eV": 4.76, "largest_move_of_an_atom_of_the_slab_Å": 2.82}}, "tests_of_the_method": {"The frozen removal energy in r²SCAN on a shifted 2×2 mesh": {"eV": 20.52, "difference_eV": 0.09, "difference_%": 0.5}}, "structure": {"about": "In Å, with atoms counted from 0.", "cell": [[10.179, 0.0, 0.0], [0.0, 10.368, 0.0], [0.0, 0.0, 25.3]], "symbols": ["O", "O", "O", "O", "O", "O", "O", "O", "Hf", "Hf", "Hf", "Hf", "Hf", "Hf", "Hf", "Hf", "O", "O", "O", "O", "O", "O", "O", "O", "O", "O", "O", "O", "O", "O", "O", "O", "Hf", "Hf", "Hf", "Hf", "Hf", "Hf", "Hf", "Hf", "O", "O", "O", "O", "O", "O", "O", "O", "O", "O", "O", "O", "O", "O", "O", "O", "Hf", "Hf", "Hf", "Hf", "Hf", "Hf", "Hf", "Hf", "O", "O", "O", "O", "O", "O", "O", "O", "O", "O", "O", "O", "Hf", "Hf", "Hf", "Hf", "Hf", "O", "O", "O", "Cl", "H", "H", "Cl", "H", "O", "O", "O", "O", "Hf", "Hf", "Hf", "O", "O", "O", "O", "O", "Cl", "Cl", "Cl", "Cl", "H", "H", "H"], "positions": [[4.043, 3.686, 2.0], [4.043, 8.87, 2.0], [9.132, 3.686, 2.0], [9.132, 8.87, 2.0], [1.29, 1.035, 2.263], [1.29, 6.219, 2.263], [6.38, 1.035, 2.263], [6.38, 6.219, 2.263], [2.806, 4.949, 2.895], [2.806, 10.134, 2.895], [7.896, 4.949, 2.895], [7.896, 10.134, 2.895], [0.106, 2.399, 3.099], [0.106, 7.583, 3.099], [5.196, 2.399, 3.099], [5.196, 7.583, 3.099], [1.55, 3.67, 3.667], [1.55, 8.854, 3.667], [6.64, 3.67, 3.667], [6.64, 8.854, 3.667], [3.633, 1.3, 3.998], [3.633, 6.484, 3.998], [8.723, 1.3, 3.998], [8.723, 6.484, 3.998], [3.938, 3.97, 4.561], [3.929, 9.159, 4.571], [9.017, 3.974, 4.563], [9.021, 9.168, 4.564], [0.83, 1.675, 5.04], [0.824, 6.86, 5.068], [5.941, 1.614, 4.997], [5.959, 6.799, 4.987], [2.492, 2.817, 5.453], [2.457, 8.05, 5.483], [7.559, 2.8, 5.432], [7.571, 7.995, 5.434], [4.729, 0.225, 5.831], [4.744, 5.417, 5.798], [9.841, 0.228, 5.81], [9.844, 5.385, 5.816], [1.328, 4.269, 6.199], [1.324, 9.526, 6.203], [6.344, 4.2, 6.233], [6.362, 9.397, 6.231], [3.178, 1.327, 6.768], [3.177, 6.507, 6.747], [8.273, 1.306, 6.709], [8.291, 6.501, 6.718], [3.645, 3.85, 7.145], [3.62, 9.059, 7.143], [8.688, 3.831, 7.112], [8.723, 9.022, 7.125], [0.343, 0.848, 7.78], [0.32, 5.918, 7.778], [5.542, 0.963, 7.658], [5.533, 6.151, 7.632], [2.111, 4.951, 8.057], [2.015, 10.119, 8.172], [7.138, 4.934, 8.031], [7.18, 10.15, 8.023], [4.312, 2.35, 8.465], [4.291, 7.564, 8.414], [9.441, 2.419, 8.437], [9.456, 7.536, 8.395], [1.038, 3.38, 8.701], [1.148, 8.311, 8.464], [5.978, 3.509, 8.869], [5.974, 8.71, 8.812], [2.84, 1.242, 9.431], [7.919, 1.261, 9.324], [7.88, 6.425, 9.342], [3.372, 9.058, 9.771], [8.3, 3.924, 9.711], [8.306, 9.082, 9.731], [5.194, 1.541, 10.279], [-0.093, 1.927, 10.418], [6.825, 2.667, 10.64], [6.746, 7.881, 10.54], [3.9, 0.242, 11.102], [3.949, 5.41, 11.115], [9.269, 0.154, 10.85], [2.367, 1.396, 11.886], [7.651, 1.174, 11.812], [7.812, 6.775, 11.956], [8.225, 3.91, 12.784], [2.483, 1.534, 12.839], [7.292, 6.536, 12.75], [4.957, 1.052, 13.317], [7.401, 1.073, 12.742], [2.809, 6.429, 9.414], [3.284, 3.93, 9.802], [5.191, 6.7, 10.21], [-0.064, 7.048, 10.364], [1.633, 2.94, 10.699], [1.699, 7.999, 10.548], [9.067, 5.392, 10.935], [0.584, 4.522, 11.129], [0.866, 9.827, 10.356], [5.612, 4.115, 11.479], [5.643, 9.286, 11.52], [2.422, 6.545, 11.866], [2.854, 3.923, 12.897], [9.329, -0.927, 12.987], [5.092, 6.365, 13.258], [2.626, -1.269, 12.764], [5.85, 4.33, 12.403], [2.483, 6.705, 12.818], [5.792, -0.844, 12.457]], "held_atoms": [0, 1, 2, 3, 4, 5, 6, 7, 8, 9, 10, 11, 12, 13, 14, 15, 16, 17, 18, 19, 20, 21, 22, 23], "kicked_atoms": [78, 87], "direction_of_the_kick": [0, 0, 1], "moves_of_over_0.2_Å_by_the_end_of_the_trial_at_15.44_eV": {"Hf 34": [-0.01, 0.02, 0.2], "O 40": [-0.15, -0.01, 0.15], "O 42": [-0.09, -0.12, 0.25], "O 48": [-0.09, 0.01, 0.18], "O 50": [-0.16, -0.1, 0.32], "O 53": [0.13, 0.25, -0.08], "O 54": [0.06, 0.09, 0.22], "O 55": [0.0, -0.04, 0.21], "Hf 58": [-0.11, -0.1, 0.37], "Hf 60": [0.0, 0.03, 0.28], "Hf 61": [-0.02, 0.07, 0.2], "Hf 62": [-0.1, -0.15, 0.14], "O 64": [-0.32, 0.31, 0.38], "O 65": [-0.44, 0.5, 0.47], "O 66": [-0.13, 0.19, 0.57], "O 67": [-0.03, -0.05, 0.28], "O 69": [0.11, -0.32, 0.08], "O 70": [0.01, -0.15, 0.19], "O 71": [-0.27, -0.05, 0.02], "O 72": [0.02, -0.23, 0.4], "O 73": [-0.07, -0.32, 0.13], "O 74": [0.33, 0.02, 0.43], "O 75": [0.21, -0.47, 0.03], "Hf 76": [-0.1, 0.13, 0.69], "Hf 77": [0.12, -0.23, 0.19], "Hf 78": [1.11, 0.58, 5.61], "Hf 79": [-0.17, 0.01, 0.22], "Hf 80": [-0.23, -0.19, 0.09], "O 81": [1.5, -1.54, 3.56], "O 82": [0.58, 0.26, 0.34], "O 83": [0.4, -0.2, 0.08], "Cl 84": [-0.23, -0.06, 0.59], "H 85": [1.5, -2.64, 2.52], "H 86": [0.71, 0.08, 0.23], "Cl 87": [-0.63, 2.02, 3.54], "H 88": [1.43, 1.03, -0.22], "O 91": [-0.1, -0.01, 0.26], "O 92": [0.24, -0.41, -0.2], "Hf 93": [0.0, -0.2, 0.06], "Hf 95": [0.35, -0.27, 0.06], "O 96": [-0.03, -0.52, 0.66], "O 97": [-0.66, -0.72, 1.27], "O 98": [-0.17, 0.3, 0.41], "O 99": [1.29, 1.5, 5.32], "O 100": [-0.2, 0.08, 0.16], "Cl 101": [0.15, -0.83, -0.1], "Cl 102": [-2.76, -0.04, -0.56], "Cl 103": [-0.5, 0.41, 0.17], "Cl 104": [2.31, 0.21, 5.75], "H 105": [-0.21, 0.3, 0.42], "H 107": [1.31, 0.36, 4.07]}}, "run_times": ["r²SCAN relaxation in VASP (108 atoms): 704 s on 32 vCPUs (AMD EPYC).", "single point in VASP (r²SCAN), 7 runs (101 to 108 atoms): 78 to 871 s each on 32 vCPUs (AMD EPYC).", "single points of a free atom or molecule in VASP, in several spin states (r²SCAN), 4 runs (2 to 7 atoms): 135 to 716 s each on 16 vCPUs (AMD EPYC, Intel Xeon).", "a leg of a r²SCAN trajectory in VASP, 11 runs (108 atoms): 1,613 to 4,775 s each on 32 vCPUs (AMD EPYC, Intel Xeon).", "single points in VASP (r²SCAN, r²SCAN+rVV10, PBEsol, RPBE), 2 runs (106 to 108 atoms): 211 to 772 s each on 32 vCPUs (AMD EPYC).", "single points of a free atom or molecule in VASP, in several spin states (r²SCAN, r²SCAN+rVV10, PBEsol, RPBE) (2 atoms): 183 s on 16 vCPUs (Intel Xeon).", "r²SCAN single point in VASP, with Bader's charges by critic2 (108 atoms): 102 s on 32 vCPUs (AMD EPYC).", "single points in VASP (r²SCAN, HSE06), 2 runs (106 to 108 atoms): 669 to 2,007 s each on 32 vCPUs (AMD EPYC).", "single points of a free atom or molecule in VASP, in several spin states (r²SCAN, HSE06) (2 atoms): 178 s on 16 vCPUs (Intel Xeon)."]}